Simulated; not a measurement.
{"formula": "Nb6Mo5Cu", "space_group": "Immm", "property": "relaxed structure and formation energy", "method": {"name": "r²SCAN", "program": "dft", "known_error": "On alloys and other crystals with few anions or none in our tests, it missed measured formation enthalpies by 0.05 eV per atom and volumes by 1.5% on average. Its competing phases and elements may have used any of our builds. Put on one zero, their energies agreed within 0.13 meV per atom in nine of ten, but about one magnetic run in fifty ended in another state."}, "notes": ["A learned potential took the relaxation's first steps, and DFT finished it. No distortion of lower symmetry was looked for, except any that an order of spins or orbitals brings, so the crystal may be unstable against one.", "The hull is built from a list of measured and predicted phases of these elements, in the same method. Most of those were relaxed by a learned potential and then loosely by DFT, which in a few left the potential's cell as it was.", "In our tests the cohesive energies of 22 transition metals missed by 0.4 eV per atom on average, and a compound carries its elements' errors in proportion.", "The states at the Fermi level are averaged over about 0.1 eV.", "A label such as Nb1 counts that element's sites, in the structure's order.", "The formation energy is relative to bcc Nb, bcc Mo and fcc Cu.", "Our list of phases has no other structure of this formula, so none was compared."], "structure": {"cell": {"a": 4.515, "b": 6.426, "c": 13.613}, "sites": [["Nb", "4g", 0, 0.2449, 0], ["Nb", "8l", 0, 0.2512, 0.3328], ["Mo", "2b", 0, 0.5, 0.5], ["Mo", "4i", 0, 0, 0.1671], ["Mo", "4j", 0.5, 0, 0.338], ["Cu", "2c", 0.5, 0.5, 0]], "relaxed_in": "r²SCAN", "before_relaxation": {"source": "a calculated one from the Alexandria database", "space_group": "Immm", "cell": {"a": 4.549, "b": 6.454, "c": 13.722}, "sites": [["Nb", "4g", 0, 0.2453, 0], ["Nb", "8l", 0, 0.2511, 0.3329], ["Mo", "2b", 0, 0.5, 0.5], ["Mo", "4i", 0, 0, 0.1671], ["Mo", "4j", 0.5, 0, 0.3376], ["Cu", "2c", 0.5, 0.5, 0]]}}, "values": {"formation_energy_eV_per_atom": -0.062, "energy_above_hull_meV_per_atom": 53, "cohesive_energy_eV_per_atom": 5.95, "band_gap_eV": 0.0, "states_at_fermi_level_per_eV_per_atom": 0.68, "unenhanced_sommerfeld_coefficient_mJ_per_K2_per_mol_of_atoms": 1.59, "density_g_per_cm3": 9.25, "volume_Å3_per_atom": 16.46, "magnetic_order": "none", "dimensions_of_bonding": 3, "is_polar": false, "nearest_neighbours_Å": {"Nb–Mo": 2.75, "Nb–Cu": 2.79}, "neighbours": {"Nb1": "6 Mo (4 at 2.75 and 2 at 2.77 Å), 2 Cu at 2.79 Å and 6 Nb (1 at 3.15, 4 at 3.21 and 1 at 3.28 Å)", "Nb2": "7 Mo (3 at 2.77, 3 at 2.78 and 1 at 2.82 Å), 1 Cu at 2.79 Å and 6 Nb at 3.19 to 3.23 Å", "Mo1": "8 Nb (4 at 2.75 and 4 at 2.78 Å), 4 Mo at 3.21 Å and 2 Cu at 3.21 Å", "Mo2": "8 Nb at 2.77 Å and 6 Mo (4 at 3.21 and 2 at 3.24 Å)", "Mo3": "8 Nb (2 at 2.75, 4 at 2.78 and 2 at 2.82 Å), 2 Cu at 3.16 Å and 4 Mo (2 at 3.21 and 2 at 3.24 Å)", "Cu": "8 Nb at 2.79 Å and 6 Mo (4 at 3.16 and 2 at 3.21 Å)"}, "lowest_mixture_of_other_formulas": [{"formula": "Nb5Mo4", "space_group": "P-3m1", "share_of_atoms": 0.75, "formation_energy_eV_per_atom": -0.125, "structure_is_by_analogy": true}, {"formula": "NbMo", "space_group": "Pm-3m", "share_of_atoms": 0.167, "formation_energy_eV_per_atom": -0.13, "structure_is_from": "OQMD"}, {"formula": "Cu", "share_of_atoms": 0.083}], "energy_above_that_mixture_meV_per_atom": 53}, "notes_on_the_results": {"notes": ["No lower state came from starting with parallel spins."]}, "run_times": {"relaxation_and_ground_state": ["The learned potential PET-MAD, first guess at the structure, which DFT may not use (12 atoms): 13 s on 4 vCPUs (AMD EPYC).", "r²SCAN single point, 4 runs (12 atoms): from 11 s (160 k-points, light settings) to 22 s (160 k-points, spin-polarised, light settings) on 4 vCPUs, summing to 68 s.", "r²SCAN single point (12 atoms, 480 k-points): 13 s on 16 vCPUs (Intel Xeon).", "r²SCAN relaxation, 2 runs (12 atoms): 13 s (192 k-points, 5 steps) and 15 s (480 k-points, 4 steps) on 16 vCPUs.", "r²SCAN single point with band energies (12 atoms, 240 k-points, bands at 193 k-points): 9 s on 16 vCPUs (AMD EPYC).", "Together these used 19 vCPU-minutes."]}}